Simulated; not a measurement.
{"formula": "Ca3Ru", "space_group": "Pnma", "property": "Bader charges", "method": {"name": "r²SCAN, with Bader's analysis of the density", "program": "our DFT code", "known_error": "In our tests on over 100 crystals, our DFT code's and VASP's mean charges of an element differed by 0.01 e in the median, and by about 0.3 e at most, in perchlorates, where our DFT code's match a calculation with all the electrons."}, "notes": ["A Bader charge is not an oxidation state: in a salt it's usually smaller, and in an alloy it also counts how the atoms share the space.", "Our own script averages the atoms' charges, and gives any maximum of the density on a bond between two like atoms of a non-metal or metalloid to those atoms.", "Electrons between the atoms, as in an electride, count as an atom's unless the density has a maximum there."], "values": {"mean_charges_e": {"Ca": 1.11, "Ru": -3.33}, "mean_basin_volumes_Å3": {"Ca": 18.5, "Ru": 59.3}}, "structure": {"cell": {"a": 7.899, "b": 9.311, "c": 6.239}, "sites": [["Ca", "4c", 0.0393, 0.25, 0.1291], ["Ca", "8d", 0.1662, 0.0671, 0.649], ["Ru", "4c", 0.3709, 0.25, 0.9492]], "relaxed_in": "r²SCAN", "starting_structure": "a calculated one from the Alexandria database"}, "ground_state": {"method": "r²SCAN", "program": "our DFT code", "energy_above_hull_meV_per_atom": 112, "magnetic_order": "none"}, "run_times": {"this_property": ["Our DFT code, r²SCAN single point with Bader charges (16 atoms, 200 k-points): 13 s on 16 vCPUs (AMD EPYC)."]}}